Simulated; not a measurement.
{"formula": "In2AsP", "space_group": "P-4m2", "property": "point defect", "of": {"defect": "C on As's site"}, "method": {"name": "HSE06 supercell at one k-point, with the atoms held where r²SCAN+rVV10 left them after a search in PBEsol, and corrected for its size", "program": "VASP 6.6.1, with our DFT code for the band gap and the permittivities, and pydefect 0.10.1 for the correction", "known_error": "Only two deep acceptors' levels were checked, which were 0.06 and 0.13 eV deeper than measured."}, "notes": ["Charges from +1 to −1 were calculated, in a supercell of 48 atoms whose images lie 11.2 Å apart. There, at one mean-value k-point, away from Γ, VASP relaxed eight defect structures with PBEsol, and then, with r²SCAN+rVV10, the best at each charge that the defect held. A relaxation stops, often at its first step in the second functional, once it is predicted to gain under 4 meV more in the first or 8 meV in the second, and that gain is counted. One that runs out of steps may have up to 50 meV left. The size correction (after Kumagai and Oba) uses a static permittivity of 13.9 to 14.0 by axis.", "Only the nearest neighbours are listed, so longer bonds may be left out.", "A shallow level's depth isn't the hybrid's own, since the model takes its mass and permittivity from the study in r²SCAN."], "caution": "Some of these results are doubtful; see the notes after them.", "values": {"host_band_gap_eV": 0.88, "stable_charges": [0, -1], "transition_levels": [{"charges": "0/-1", "above_valence_band_eV": 0.02, "below_conduction_band_eV": 0.86, "kind": "shallow acceptor"}]}, "structure": {"cell": {"a": 4.231, "c": 5.98}, "sites": [["In", "2g", 0, 0.5, 0.2578], ["As", "1a", 0, 0, 0], ["P", "1c", 0.5, 0.5, 0.5]], "relaxed_in": "r²SCAN+rVV10", "starting_structure": "a calculated one from the Materials Project"}, "ground_state": {"method": "r²SCAN+rVV10", "program": "our DFT code", "energy_above_hull_meV_per_atom": 5, "magnetic_order": "none"}, "notes_on_the_results": {"notes": ["VASP then ran HSE06 on two of the defect's structures and on the perfect cell, with the atoms held. Those are the states that were stable in r²SCAN or might become so, and the hybrid hasn't tested any other charge. The valence-band top is the perfect cell's highest level, moved by r²SCAN's step from its k-point to the true top, and the gap of 0.9 eV is HSE06's by our DFT code.", "As the Fermi level rises through the gap, the defect's charge goes from 0 to −1. (0/−1) is shallow: no deeper state of its hole was found, and a hydrogen-like model with a calculated band mass of 0.32 free-electron masses binds it by roughly 0.023 eV. No positive state was found to be stable in the gap.", "Counting from the valence-band top, the study from r²SCAN+rVV10's energies, in the same gap, has (0/−1) shallow, about 0.023 eV from the valence-band top by a hydrogen-like model.", "At a charge of −1, it has 4 In at 2.23 Å, where As had 4 In at 2.62 Å.", "In HSE06 some of the charge is in a band at a charge of 0, so that state is left out.", "These further numbers aren't settled. A state at a charge of 0 isn't counted, since some of the charge is in a band. If it is counted, then by HSE06's own states, at 0 and −1, (0/−1) lies 0.13 eV above the valence-band top. The energy of so spread a hole depends on the cell. At its one k-point, the perfect crystal's highest filled level lies 0.12 eV below the valence-band top, and the hole gains up to 0.10 eV by exchange with itself.", "Another form of this crystal is 3 meV per atom lower, so this one may be unstable to a distortion that this supercell can't hold.", "The remaining notes are on the crystal's structure and ground state.", "At its size, the gap in r²SCAN+rVV10 is typically 20 to 40% too narrow, by our tests, and can be under half the real one."]}, "run_times": {"this_property": ["Our DFT code, r²SCAN single point, 2 runs (4 atoms): 4 s (96 k-points) and 6 s (392 k-points) on 4 vCPUs (AMD EPYC).", "Our DFT code, r²SCAN single point with band energies, 3 runs (4 atoms): from 6 s (216 k-points, bands at 3 k-points) to 10 s (216 k-points, bands at 123 k-points) on 4 vCPUs (AMD EPYC), summing to 22 s.", "Our DFT code, HSE06 single point (4 atoms, 245 k-points): 21 s on 16 vCPUs (AMD EPYC).", "Our DFT code, r²SCAN DFPT Γ-point phonons, permittivity and Born charges with their ground state (4 atoms, 392 k-points, further k-points of its own for the field's response): 32 s on 16 vCPUs (AMD EPYC).", "pydefect, finite-size charge corrections, 8 runs: 2 to 3 s each on 4 vCPUs (AMD EPYC), summing to 17 s.", "Its runs, timed or not, include those on the perfect crystal, and the semilocal search for the defect's structures."]}}